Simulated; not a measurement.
{"formula": "Cd2OS", "space_group": "I-42d", "property": "vacancy", "of": {"defect": "S vacancy", "charge": 0}, "method": {"name": "r²SCAN supercell, relaxed in a fixed cell", "program": "dft", "known_error": "In 25 pure metals the vacancy's energy was 0.3 eV from the measured one on average and up to 1.1 eV off, and five vacancies other than O's in compounds with a gap were 0.2 to 1.1 eV too low; no alloy or metallic compound was checked, and of magnetic compounds only two oxides, whose O vacancies were 0.3 and 0.9 eV too high."}, "notes": ["It is in a supercell of 64 atoms that repeats every 11.0 Å.", "In the compound the chemical potential of S is at most its element's, and wherever it is lower, the vacancy costs less by as much.", "Only the neutral defect was calculated, though in a crystal with a gap a charged one may cost less.", "The remaining notes are on the crystal's structure and ground state.", "The gap of an oxide of Zn, Cd, In or tetravalent Sn in r²SCAN is often half the real one."], "values": {"formation_energy_with_its_atom_put_in_its_element_eV": 2.68, "element_as": "orthorhombic S₈ (space group Fddd)", "change_of_net_moment_muB": 0.0}, "structure": {"cell": {"a": 5.477, "c": 10.806}, "sites": [["Cd", "8d", 0.1973, 0.25, 0.125], ["O", "4a", 0, 0, 0], ["S", "4b", 0, 0, 0.5]], "relaxed_in": "r²SCAN", "starting_structure": "a calculated one from the Alexandria database"}, "ground_state": {"method": "r²SCAN", "program": "dft", "energy_above_hull_meV_per_atom": 72, "magnetic_order": "none"}, "notes_on_the_results": {"notes": ["Relaxing moves the nearest atoms: 4 Cd by 0.43 Å inwards. The distances that shorten by 0.4 Å or more, to under 3.6 Å, are 4 Cd–Cd from 4.07 to 3.36 Å.", "The crystal's gap in r²SCAN is 0.65 eV, and the vacancy leaves 2.0 electrons in it, about 0.2 eV above the valence band.", "A learned potential (PET-OMat) gave DFT its first guess. It also pushed the atoms around this vacancy to look for other minima, and the lowest that it reached in that way led DFT to the same energy as another starting structure. From the undistorted crystal, DFT reached the same energy."]}, "run_times": {"this_property": ["The learned potential PET-OMat, relaxations of a supercell with a vacancy (63 atoms, 1 defect position): 53 s on 16 vCPUs (AMD EPYC).", "r²SCAN relaxation in a fixed cell, 4 runs (16 k-points): from 16 s (64 atoms, 4 steps) to 6.0 min (63 atoms, 7 steps) on 16 vCPUs, summing to 8.4 min.", "r²SCAN single point, 8 runs (63 atoms): from 22 s to 2.8 min (both of those: 16 k-points, spin-polarised) on 16 vCPUs, summing to 8.3 min.", "r²SCAN single point (8 atoms, 128 k-points): 13 s on 4 vCPUs (Intel Xeon Platinum 8488C).", "Together these used 4.7 vCPU-hours.", "Its runs, timed or not, include those on the perfect crystal, but not any shared ones behind its element's energy."]}}